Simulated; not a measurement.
{"formula": "PdSO3", "space_group": "P2_1/m", "property": "orbital make-up of the electronic states", "method": {"name": "r²SCAN+rVV10, with Löwdin's projections of the states", "program": "our DFT code", "known_error": "In our tests on 61 crystals, our DFT code and VASP agreed within 0.05 eV on a centre and 1 point on a share nine times in ten, but another choice of orbitals often changes a share by 10 to 60% of itself, and typically moves a centre by 0.1 eV, or by 0.3 for an early metal's d and 0.7 for a metal's p."}, "notes": ["Our DFT code projects the states on free atoms' orbitals, made orthogonal by Löwdin's method, and our own script averages over energy, so counts and shares are approximate.", "A shell's centre is the mean energy of the middle 80% of its filled states, over all its element's atoms, and its marks are the means around their 10% and 90% points. Its count includes its share of the bonds, so a formally empty shell has one too.", "What a shell has below the lowest energy that is counted, as in the 2s bands of N, O and F, is left out, so its count can be short.", "Energies are from the valence-band top, and states are counted down to −12 eV. A shell may have gaps between its marks, so its centre is a mean and needn't be a level. Weight in a distant band can pull a mark far out, and the centre too.", "The shares of the highest filled and the lowest empty state are means over any states that are degenerate with them. Those within 0.3 eV can differ, since a flatter band nearby can outweigh that state.", "The rest of the states lies in shells that aren't named, such as most elements' outer s, or in no orbital, as between the atoms. Most metals' empty p shells aren't projected on, so their neighbours' counts and shares take in part of that weight."], "caution": "The crystal's structure or ground state is in some doubt; see the notes after the results.", "structure": {"cell": {"a": 5, "b": 6.343, "c": 5.042, "beta": 119.34}, "sites": [["Pd", "2e", 0.157, 0.25, 0.3517], ["S", "2e", 1.0114, 0.25, 0.6906], ["O", "2e", 0.2816, 0.25, 1.001], ["O", "4f", 0.1983, 0.5679, 0.3555]], "relaxed_in": "r²SCAN+rVV10", "starting_structure": "a calculated one from the Alexandria database"}, "values": {"filled_shells": {"Pd 4d": {"electrons_per_atom": 8.8, "centre_eV": -1.91, "lower_mark_eV": -5.7, "upper_mark_eV": -0.5}, "S 3p": {"electrons_per_atom": 1.9, "centre_eV": -7.48, "lower_mark_eV": -9.7, "upper_mark_eV": -3.4}, "O 2p": {"electrons_per_atom": 4.8, "centre_eV": -4.41, "lower_mark_eV": -8.4, "upper_mark_eV": -1.5}}, "shares_within_0.3_eV_of_the_valence_band_top_percent": {"Pd 4d": 60, "O 2p": 25, "S 3p": 3, "the rest": 12}, "shares_within_0.3_eV_of_the_conduction_band_bottom_percent": {"Pd 4d": 54, "S 3p": 18, "O 2p": 12, "the rest": 16}, "shares_of_the_highest_filled_state_percent": {"Pd 4d": 51, "O 2p": 33, "S 3p": 4, "the rest": 12}, "shares_of_the_lowest_empty_state_percent": {"Pd 4d": 58, "S 3p": 20, "O 2p": 6, "the rest": 16}}, "ground_state": {"method": "r²SCAN+rVV10", "program": "our DFT code", "energy_above_hull_meV_per_atom": 53, "magnetic_order": "none"}, "notes_on_the_results": {"notes": ["The remaining notes are on the crystal's structure and ground state.", "Learned potentials relaxed some other structures of this formula and put them higher, and DFT didn't calculate them, so one may still be lower.", "In our tests on compounds of Rh, Ir, Pd, Pt or Au with oxygen or a halogen, so narrow a gap in r²SCAN+rVV10 was typically 45 to 65% narrower than HSE06's, which may itself be too wide."]}, "run_times": {"this_property": ["Our DFT code, r²SCAN+rVV10 single point with density of states (10 atoms, 144 k-points, 1,521-point k-mesh for the density of states): 20 s on 16 vCPUs (AMD EPYC)."]}}